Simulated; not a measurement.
{"formula": "SnV2(P2O7)2", "space_group": "P1", "property": "electric field gradients and quadrupole couplings", "method": {"name": "r²SCAN+U (U = 1 eV on V)", "program": "dft", "known_error": "In our tests on 74 crystals, none a known magnet or with a U, 83 quadrupole couplings lay typically 10% from the measured ones, but small ones can be far off, and in four salts with nearly degenerate d orbitals Fe's Mössbauer splittings were mostly 1.6 to 3 times too large."}, "notes": ["The gradients are for atoms at rest. Vzz is the tensor's principal value of largest size. A coupling is the size of eQVzz/h, for the isotope's tabulated quadrupole moment Q (Stone, IAEA, INDC(NDS)-0833, 2021). A site's number counts its element's sites in the structure's order.", "Spin–orbit coupling is left out, which can move the gradients at and beside Sn. In our tests it moved some heavy elements' by next to nothing, and Bi's in Bi₂Se₃ by over half.", "The gradients are those of the magnetic state, whose order, uneven filling of the orbitals or slight distortion can give a site a gradient or an asymmetry that the structure's symmetry forbids. Where it makes a site's atoms differ, the largest is given. An NQR line leaves out the hyperfine field of that order, which would split it.", "The remaining notes are on the crystal's structure and ground state.", "In our tests on oxides, the gap in r²SCAN with a U missed measured ones by 0.5 eV on average, and was about as often too wide as too narrow.", "r²SCAN+U can choose the wrong magnetic order, or give one to a crystal that really has none."], "caution": "Some of these results are doubtful; see the notes after them.", "values": {"sites": {"Sn": {"Vzz_1e21_V_per_m2": -8.71, "asymmetry": 1.0}, "V1": {"Vzz_1e21_V_per_m2": -6.68, "asymmetry": 0.27, "Vzz_axis": "at 88° to its shortest bond (to O)", "isotope": "51V", "quadrupole_coupling_size_MHz": 8.4, "highest_NQR_line_MHz": 1.79}, "V2": {"Vzz_1e21_V_per_m2": -6.11, "asymmetry": 0.78, "Vzz_axis": "at 69° to its shortest bond (to O)", "isotope": "51V", "quadrupole_coupling_size_MHz": 7.69, "highest_NQR_line_MHz": 1.54}, "P1": {"Vzz_1e21_V_per_m2": 4.82, "asymmetry": 0.44}, "P2": {"Vzz_1e21_V_per_m2": 4.0, "asymmetry": 0.94}, "P3": {"Vzz_1e21_V_per_m2": 4.71, "asymmetry": 0.61}, "P4": {"Vzz_1e21_V_per_m2": 5.9, "asymmetry": 0.11}, "O1": {"Vzz_1e21_V_per_m2": 9.79, "asymmetry": 0.29, "isotope": "17O", "quadrupole_coupling_size_MHz": 6.06, "highest_NQR_line_MHz": 1.79}, "O2": {"Vzz_1e21_V_per_m2": 9.96, "asymmetry": 0.2, "isotope": "17O", "quadrupole_coupling_size_MHz": 6.16, "highest_NQR_line_MHz": 1.83}, "O3": {"Vzz_1e21_V_per_m2": 8.54, "asymmetry": 0.43, "isotope": "17O", "quadrupole_coupling_size_MHz": 5.29, "highest_NQR_line_MHz": 1.53}, "O4": {"Vzz_1e21_V_per_m2": 8.76, "asymmetry": 0.63, "isotope": "17O", "quadrupole_coupling_size_MHz": 5.43, "highest_NQR_line_MHz": 1.53}, "O5": {"Vzz_1e21_V_per_m2": 13.5, "asymmetry": 0.49, "isotope": "17O", "quadrupole_coupling_size_MHz": 8.35, "highest_NQR_line_MHz": 2.4}, "O6": {"Vzz_1e21_V_per_m2": 9.35, "asymmetry": 0.06, "isotope": "17O", "quadrupole_coupling_size_MHz": 5.79, "highest_NQR_line_MHz": 1.74}, "O7": {"Vzz_1e21_V_per_m2": 9.88, "asymmetry": 0.21, "isotope": "17O", "quadrupole_coupling_size_MHz": 6.12, "highest_NQR_line_MHz": 1.82}, "O8": {"Vzz_1e21_V_per_m2": 8.91, "asymmetry": 0.7, "isotope": "17O", "quadrupole_coupling_size_MHz": 5.52, "highest_NQR_line_MHz": 1.53}, "O9": {"Vzz_1e21_V_per_m2": 8.76, "asymmetry": 0.51, "isotope": "17O", "quadrupole_coupling_size_MHz": 5.42, "highest_NQR_line_MHz": 1.55}, "O10": {"Vzz_1e21_V_per_m2": 9.82, "asymmetry": 0.17, "isotope": "17O", "quadrupole_coupling_size_MHz": 6.08, "highest_NQR_line_MHz": 1.81}, "O11": {"Vzz_1e21_V_per_m2": 9.11, "asymmetry": 0.04, "isotope": "17O", "quadrupole_coupling_size_MHz": 5.64, "highest_NQR_line_MHz": 1.69}, "O12": {"Vzz_1e21_V_per_m2": 13.6, "asymmetry": 0.44, "isotope": "17O", "quadrupole_coupling_size_MHz": 8.41, "highest_NQR_line_MHz": 2.44}, "O13": {"Vzz_1e21_V_per_m2": 8.74, "asymmetry": 0.53, "isotope": "17O", "quadrupole_coupling_size_MHz": 5.41, "highest_NQR_line_MHz": 1.55}, "O14": {"Vzz_1e21_V_per_m2": 8.78, "asymmetry": 0.73, "isotope": "17O", "quadrupole_coupling_size_MHz": 5.43, "highest_NQR_line_MHz": 1.5}}}, "structure": {"cell": {"a": 4.834, "b": 7.132, "c": 7.91, "alpha": 89.75, "beta": 86.56, "gamma": 74.26}, "sites": [["Sn", "1a", 0.0287, -0.0023, -0.0065], ["V", "1a", 0.1005, 0.9628, 0.5087], ["V", "1a", 0.595, 0.4747, 0.0115], ["P", "1a", 0.0837, 0.5801, 0.7632], ["P", "1a", 0.1197, 0.3499, 0.2617], ["P", "1a", 0.4781, 0.1932, 0.7146], ["P", "1a", 0.7207, 0.7398, 0.3056], ["O", "1a", 0.0185, 0.7581, 0.6554], ["O", "1a", 0.1777, 0.1747, 0.3723], ["O", "1a", 0.2318, 0.6178, 0.9211], ["O", "1a", 0.2618, 0.0702, 0.7256], ["O", "1a", 0.3114, 0.4086, 0.6598], ["O", "1a", 0.389, 0.4107, 0.2142], ["O", "1a", 0.4803, 0.7962, 0.441], ["O", "1a", 0.5834, 0.2081, 0.8945], ["O", "1a", 0.6299, 0.7234, 0.1256], ["O", "1a", 0.7154, 0.1274, 0.5808], ["O", "1a", 0.819, 0.5119, 0.8071], ["O", "1a", 0.8959, 0.5236, 0.3615], ["O", "1a", 0.9256, 0.8697, 0.3032], ["O", "1a", 0.9679, 0.3103, 0.1021]], "relaxed_in": "r²SCAN+U (U = 1 eV on V)", "starting_structure": "a guess, made by putting other elements into another crystal's structure, and relaxing or resizing it with learned potentials"}, "ground_state": {"method": "r²SCAN+U", "program": "dft", "energy_above_hull_meV_per_atom": 0, "magnetic_order": "ferromagnetic", "kind_of_order_is_decided_in_this_method": false}, "notes_on_the_results": {"notes": ["By Löwdin's projections, V1's d orbitals hold 3.13 electrons, and dxy + dx²−y² − (dxz + dyz)/2 − dz² is −0.67, with z along the axis of Vzz; V2's d orbitals hold 3.18 electrons, and dxy + dx²−y² − (dxz + dyz)/2 − dz² is −0.62, with z along the axis of Vzz. These counts move charge from anions to cations, so they compare only between sites with like neighbours, and to about 0.03 electron. A positive imbalance makes Vzz more positive, but uneven p orbitals, which aren't counted, often outweigh it.", "Where the asymmetry is near 1, Vzz's sign and axis say little.", "The remaining notes are on the crystal's structure and ground state.", "The magnetic order is undecided, since the lowest states are too close to rank with confidence.", "The gap depends on the order: in r²SCAN+U and on the same k-points, another state, with opposed spins and no net moment, has a gap that is 0.14 eV wider.", "The electrons with a U may settle in several states, and this is the lowest that a search found in this cell."]}, "run_times": {"this_property": ["r²SCAN+U single point with electric field gradients (21 atoms, 192 k-points, spin-polarised): 1.9 min on 16 vCPUs (AMD EPYC).", "r²SCAN+U single point (21 atoms, 192 k-points, spin-polarised): 2.2 min on 16 vCPUs (AMD EPYC).", "Together these used 66 vCPU-minutes."]}}